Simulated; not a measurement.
{"formula": "La2Mo3O12", "space_group": "P-42_1m", "property": "dielectric response", "method": {"name": "r²SCAN perturbation theory, at 0 K", "program": "dft", "known_error": "In our tests against measurements, in r²SCAN, electronic permittivities under 5, in transition metals' compounds, were typically 10% off (4 crystals), and static ones under 20 were 4% off (85, mostly measured at room temperature)."}, "notes": ["The indices and the reflectance, at normal incidence, hold well below the gap and above the vibrations, and the polarisability is by Clausius and Mossotti's relation. A single permittivity is a mean over directions, and the single index and the reflectance follow from the mean electronic permittivity. The principal indices are listed lowest first, and the birefringence is their spread.", "Tensors have x along a and y in the plane of a and b, and a Born tensor is that of the atom at its site's listed position, with a row for each direction of the field. An element's sites are numbered in the structure's order.", "The listed frequencies are harmonic, at Γ and transverse, with each degenerate set given once. Stability away from Γ wasn't calculated.", "The static permittivity is for a cell that keeps its shape, so it leaves out any part from a piezoelectric strain.", "The remaining notes are on the crystal's structure and ground state.", "In a wide-gap oxide of Ti, V, Nb, Ta, Mo or W, the gap in r²SCAN is typically 0 to 15% below the measured edge of absorption, by our tests."], "structure": {"cell": {"a": 7.67, "c": 10.978}, "sites": [["La", "4e", 0.1911, 0.6911, 0.262], ["Mo", "2a", 0, 0, 0], ["Mo", "4e", 0.2101, 0.7101, 0.6447], ["O", "4e", 0.1984, 0.6984, 0.4854], ["O", "4e", 0.3701, 0.8701, 0.6887], ["O", "8f", 0.0065, 0.7739, 0.7025], ["O", "8f", 0.0419, 0.8174, 0.0931]], "relaxed_in": "r²SCAN", "starting_structure": "a guess, made by putting other elements into another crystal's structure, and relaxing or resizing it with learned potentials"}, "values": {"static_permittivity": 9.03, "electronic_permittivity": 3.17, "ionic_permittivity": 5.86, "refractive_index": 1.78, "principal_refractive_indices": [1.765, 1.765, 1.813], "birefringence": 0.048, "reflectance_below_the_gap": 0.079, "electronic_polarisability_Å3_per_formula_unit": 32.4, "static_permittivity_tensor": [[9.05, 0, 0], [0, 9.05, 0], [0, 0, 8.99]], "electronic_permittivity_tensor": [[3.12, 0, 0], [0, 3.12, 0], [0, 0, 3.29]], "born_charges_e": [{"site": "La", "mean": 5.16, "tensor": [[4.97, -0.35, -0.15], [-0.35, 4.97, -0.15], [0.21, 0.21, 5.53]]}, {"site": "Mo1", "mean": 4.15, "tensor": [[3.64, -0.71, 0], [0.71, 3.64, 0], [0, 0, 5.18]]}, {"site": "Mo2", "mean": 3.9, "tensor": [[3.94, 0.1, -0.14], [0.1, 3.94, -0.14], [0.12, 0.12, 3.81]]}, {"site": "O1", "mean": -1.71, "tensor": [[-0.64, -0.04, 0.09], [-0.04, -0.64, 0.09], [-0.14, -0.14, -3.85]]}, {"site": "O2", "mean": -2.09, "tensor": [[-2.63, -0.9, -0.55], [-0.9, -2.63, -0.55], [-0.54, -0.54, -1.01]]}, {"site": "O3", "mean": -1.73, "tensor": [[-3.42, 0.69, 0.87], [0.48, -0.83, -0.28], [0.89, -0.33, -0.95]]}, {"site": "O4", "mean": -1.93, "tensor": [[-1.12, 0.91, -0.92], [0.6, -2.1, 1.44], [-0.81, 1.75, -2.59]]}], "infrared_active_frequencies_cm-1": [35, 43, 79, 81, 83, 103, 110, 113, 123, 130, 141, 146, 166, 169, 179, 181, 198, 281, 294, 309, 309, 318, 318, 324, 336, 341, 343, 350, 387, 746, 801, 809, 829, 833, 834, 916, 948, 951, 976], "permittivity_that_each_adds": [0.0, 0.22, 0.01, 0.02, 0.05, 0.1, 0.0, 0.06, 0.18, 1.09, 0.02, 0.35, 0.78, 0.36, 0.4, 0.66, 0.28, 0.0, 0.02, 0.03, 0.02, 0.0, 0.0, 0.02, 0.0, 0.01, 0.09, 0.0, 0.13, 0.12, 0.06, 0.27, 0.11, 0.31, 0.01, 0.06, 0.0, 0.02, 0.0], "other_optical_frequencies_cm-1": [43, 43, 63, 79, 86, 88, 103, 116, 137, 141, 148, 152, 172, 184, 186, 199, 284, 295, 299, 305, 315, 318, 326, 340, 351, 358, 363, 793, 797, 844, 844, 846, 951, 953, 963], "highest_polar_longitudinal_frequency_cm-1": 987}, "ground_state": {"method": "r²SCAN", "program": "dft", "energy_above_hull_meV_per_atom": 16, "magnetic_order": "none"}, "notes_on_the_results": {"notes": ["Of the 5.86 that the ions add to the mean permittivity, 1.09 comes from the vibration at 130 cm⁻¹ (kinetic energy 55% O, 24% La and 21% Mo), 0.78 from that at 166 cm⁻¹ (49% O, 38% La and 13% Mo) and 0.66 from that at 181 cm⁻¹ (36% Mo, 35% La and 29% O). The lowest vibration that adds 0.1 or more is at 43 cm⁻¹ (42% La, 31% Mo and 27% O), and adds 0.22. The polar vibrations' mean frequency, weighted by what each adds and taken over inverse squares, is 135 cm⁻¹.", "The lowest optical vibration's kinetic energy is 70% O, 15% La and 15% Mo, and the highest one's 84% O and 16% Mo.", "The remaining notes are on the crystal's structure and ground state.", "The crystal lies 16 meV per atom above another structure of this formula, in space group C2/c."]}, "run_times": {"this_property": ["r²SCAN DFPT Γ-point phonons, permittivity and Born charges with their ground state (34 atoms, 3×3×3 k-mesh, further k-points of its own for the field's response): 6.5 min on 16 vCPUs (AMD EPYC)."]}}